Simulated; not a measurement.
{"formula": "Zr3IrC", "space_group": "Cmcm", "property": "Mössbauer parameters", "of": {"nucleus": "193Ir"}, "method": {"name": "r²SCAN", "program": "dft", "known_error": "These runs use's own PAW data, which differ from the ground state's."}, "notes": ["Spin–orbit coupling is left out, which can move the gradients at and beside Ir. In our tests it moved some heavy elements' by next to nothing, and Bi's in Bi₂Se₃ by over half."], "values": {"sites": {"Ir": {"isomer_shift_mm_per_s": 2.28, "quadrupole_splitting_mm_per_s": 4.62, "Vzz_1e21_V_per_m2": 28.6, "asymmetry": 0.54, "Vzz_axis": "along a"}}}, "structure": {"cell": {"a": 3.351, "b": 11.662, "c": 8.922}, "sites": [["Zr", "4c", 0, 0.061, 0.25], ["Zr", "8f", 0, 0.3697, 0.0603], ["Ir", "4c", 0, 0.7464, 0.25], ["C", "4a", 0, 0, 0]], "relaxed_in": "r²SCAN", "starting_structure": "a calculated one, made by putting other elements into a structure from the Materials Project or the Crystallography Open Database and relaxing it with the learned potential PET-OMat"}, "ground_state": {"method": "r²SCAN", "program": "dft", "energy_above_hull_meV_per_atom": 39, "magnetic_order": "none"}, "notes_on_the_results": {"notes": ["The parameters are for atoms at rest. Velocities are for the γ ray of 73 keV. The splitting has the sign of eQVzz, for the ground level's tabulated quadrupole moment Q of +751 mb (Stone, IAEA, INDC(NDS)-0833, 2021).", "By Löwdin's projections in the DFT code, Ir's d orbitals hold 7.98 electrons, and dxy + dx²−y² − (dxz + dyz)/2 − dz² is −0.01, with z along the axis of Vzz. These counts move charge from anions to cations, so they compare only between sites with like neighbours, and to about 0.03 electron. A positive imbalance makes Vzz more positive, but uneven p orbitals, which aren't counted, often outweigh it.", "The isomer shift is against Ir metal, from the density at the nucleus by a straight line that is fitted to the measured shifts of 7 sites. So few sites make the known error itself unsure, and five of them are complex ions, which we calculated in salts of our own choice."]}, "run_times": {"this_property": ["r²SCAN single point with electric field gradients (10 atoms, 2,304 k-points): 3.5 min on 4 vCPUs (Intel Xeon).", "r²SCAN single point with electric field gradients on a coarser k-mesh as a check (10 atoms, 1,176 k-points): 51 s on 4 vCPUs (Intel Xeon).", "r²SCAN single point (10 atoms, 576 k-points): 39 s on 4 vCPUs (AMD EPYC).", "Together these used 20 vCPU-minutes."]}}